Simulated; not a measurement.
{"formula": "YNi2B2C", "space_group": "I4/mmm", "property": "relaxed structure and ground state", "method": {"name": "revPBE+D3", "program": "dft", "in_general": "The crystal is relaxed with density functional theory in a plane-wave PAW code, using revPBE+D3, with spin. That is revPBE, a GGA functional, with the D3(BJ) correction for dispersion forces. DFT starts from a learned potential's guess (PET-MAD or PET-OMat) where that lies near the starting structure, and from the starting structure too where the guess goes far. A few collinear magnetic orders are tried wherever a moment survives, and the relaxation keeps the starting symmetry unless such an order lowers it. All this is at 0 K, for perfectly ordered crystals, without zero-point energy, spin–orbit coupling or a Hubbard U."}, "values": {"volume_Å3_per_atom": 10.52, "density_g_per_cm3": 6.31, "formation_energy_eV_per_atom": -0.543, "band_gap_eV": 0.0, "magnetic_order": "none"}, "structure": {"cell": {"a": 3.5, "c": 10.306}, "sites": [["Y", "2a", 0, 0, 0], ["Ni", "4d", 0, 0.5, 0.25], ["B", "4e", 0, 0, 0.3558], ["C", "2b", 0, 0, 0.5]], "relaxed_in": "revPBE+D3", "starting_structure": "a calculated one from the Materials Project", "before_relaxation": {"space_group": "I4/mmm", "cell": {"a": 3.549, "c": 10.373}, "sites": [["Y", "2a", 0, 0, 0], ["Ni", "4d", 0, 0.5, 0.25], ["B", "4e", 0, 0, 0.3561], ["C", "2b", 0, 0, 0.5]]}}, "notes_on_the_results": {"notes": ["Relaxed YNi₂B₂C: space group I4/mmm, 6 atoms in the primitive cell, 10.52 Å³ per atom, 6.31 g/cm³", "Neighbours: Y has 4 C at 2.47 Å, 8 B at 2.89 Å, 8 Ni at 3.11 Å and 4 Y at 3.50 Å. Ni has 4 B at 2.06 Å, 4 Ni at 2.47 Å and 4 Y at 3.11 Å [NiB₄ tetrahedron, angles 106 to 116°]. B has 1 C at 1.49 Å and 4 Ni at 2.06 Å. C has 2 B at 1.49 Å (180° apart) and 4 Y at 2.47 Å.", "Formation energy: −0.543 eV per atom, from hcp Y (space group P6_3/mmc), ferromagnetic fcc Ni (space group Fm-3m), α-rhombohedral B (space group R-3m) and graphite (space group P6_3/mmc).", "Magnetism: no moments. No lower state came from starting with parallel or opposed spins.", "Band gap (revPBE+D3): none, so it is a metal. The density of states at the Fermi level, averaged over about 0.1 eV, is 0.54 per eV per atom."]}, "run_times": {"this_calculation": ["revPBE+D3 single point, 11 runs: from 2 s (6 atoms, 512 k-points, light settings) to 10 s (6 atoms, 512 k-points, spin-polarised, light settings) on 4 vCPUs, summing to 69 s.", "revPBE+D3 relaxation (6 atoms, 576 k-points, 6 steps): 9 s on 4 vCPUs (AMD EPYC).", "revPBE+D3 single point with band energies (6 atoms, 800 k-points, bands at 278 k-points): 8 s on 4 vCPUs (Intel Xeon).", "s-dftd3, D3 dispersion energies at several volumes (6 atoms): 1 s on 4 vCPUs (AMD EPYC).", "Together these used 5.8 vCPU-minutes."]}}